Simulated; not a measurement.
{"material": "amorphous Ga₀.₆Hf₀.₄O₁.₇ on Si", "family": "amorphous insulators on silicon, germanium and other cubic channels", "design": {"channel": "Si", "host": "Ga", "guest": "Hf", "share": 0.4, "nitrogen": 0}, "what": "one periodic stack of amorphous Ga₀.₆Hf₀.₄O₁.₇ and Si(001), with two interfaces", "formula": "Ga28Hf19O96Si88", "method": "A stack is periodic, with two abrupt interfaces on Si(001), and has no native oxide, interlayer, hydrogen or fixed charge. The insulator has just enough extra anions to take the electrons of the faces' cut bonds. The insulator was melted and quenched between the faces by the learned potential PET-MAD, with every mass set to 25 u, under restraints that keep the channel whole, its back bonds free of anions, the anions apart and the film unpolarised. Then r²SCAN relaxed it for up to about eight steps at one k-point, with the channel's inner planes held, and lined up the two sides by the potentials at their atoms. The insulator's edges are medians over 6 cells of the glass alone, which PET-MAD quenched and r²SCAN relaxed. They are from PBE0 with 1/ε∞ of exact exchange, in one snapshot of PET-MAD's zero-point and 300 K vibrations. The channel's edges are HSE06's at r²SCAN's lattice, with the valence edge raised as spin–orbit coupling raises r²SCAN's. The code is our DFT code, but for the channel's lattice and spin–orbit shift and the glass's ε∞, which are VASP's.", "check_against_measurements": {"summary": "This method failed its check, against internal photoemission from one group on 12 channels and photoemission from seven groups on silicon. Between channels, a change in the insulator's conduction edge over the channel's valence edge was 0.68 eV off (root mean square), where 0.5 was allowed and predicting no change gives 0.70. A change of insulator was 0.69 eV off for electrons, against 0.64, and 0.87 for holes, against 0.92. Without silica, both were about twice as far off as predicting no change. Against internal photoemission, the conduction edges of insulators other than silica lay 0.5 eV too low on silicon, on average, and 0.5 eV too high on germanium. Barriers for holes were 0.7 eV too high on average, and Al₂O₃'s and HfO₂'s on silicon 0.9 to 2.3 eV too high. Nine of the alloy channels weren't compared, SiGe among them. The channel's gap, which the barrier for electrons subtracts, is unchecked, as are the density, the permittivity and the bonds.", "properties": {}}, "caveats": ["The potential feels no long-range field, and it sets where the ions near the interface end up, and so the interface's dipole. Melting eight pairs again in r²SCAN moved their mean barriers by up to 0.7 eV, and the standard errors leave that out.", "A stack has a gap if r²SCAN gives it over 0.3 eV at its one k-point. The others are averaged in, and the mean is unsound if they are the majority.", "By our own rule, a cell is partly crystallised if its cations' strongest Bragg peak is over half a perfect crystal's. Glassy ones have 0.15 to 0.4 of it, and some lie between.", "The hybrid's gaps of these glasses can miss those of real films by about 2 eV either way. Silica's is 9.9 eV against a measured 8.9 (Afanas'ev and Stesmans, 2000)."], "this_stack": {"electron_barrier_ev": null, "hole_barrier_ev": null, "r2scan_gap_at_one_k_point_ev": 0.044}, "mean_of_all_stacks": {"electron_barrier_ev": null, "hole_barrier_ev": null, "percent_with_a_gap": 20.0}, "partly_crystallised": false, "strongest_bragg_peak_of_the_cations": 0.199, "mean_atom_of_the_channel_faces": {"bonds_to_insulator_anions": 2.062, "bonds_to_insulator_cations": 0.0, "bonds_along_the_face": 0.0, "share_with_under_four_bonds": 0.0}, "largest_force_left_ev_angstrom": 0.113, "quench_ps": 14.4, "structure_from_learned_potential": {"lattice_angstrom": [[10.88, 0.0, 0.0], [0.0, 10.88, 0.0], [0.0, 0.0, 31.264]], "sites_fractional": [["Si", 0.0155, 0.0103, 0.4298], ["Si", 0.2272, 0.2144, 0.4371], ["Si", 0.0462, 0.5319, 0.4367], ["Si", 0.2596, 0.7496, 0.438], ["Si", 0.4736, 0.9682, 0.437], ["Si", 0.7589, 0.2695, 0.4416], ["Si", 0.5226, 0.5217, 0.4311], ["Si", 0.7286, 0.7258, 0.4425], ["Si", 0.1278, 0.3697, 0.3946], ["Si", 0.3791, 0.1212, 0.3935], ["Si", 0.1349, 0.8731, 0.3907], ["Si", 0.3777, 0.6283, 0.3907], ["Si", 0.6377, 0.3812, 0.3909], ["Si", 0.8682, 0.1294, 0.394], ["Si", 0.6282, 0.8713, 0.3954], ["Si", 0.8804, 0.6268, 0.3971], ["Si", 0.9974, 0.2514, 0.3496], ["Si", 0.2535, 0.0025, 0.3476], ["Si", 0.9995, 0.752, 0.3497], ["Si", 0.2521, 0.4967, 0.3493], ["Si", 0.5033, 0.2526, 0.3502], ["Si", 0.749, 0.9989, 0.3501], ["Si", 0.5039, 0.7522, 0.3483], ["Si", 0.7588, 0.5071, 0.3485], ["Si", 0.125, 0.125, 0.3045], ["Si", 0.375, 0.375, 0.3045], ["Si", 0.125, 0.625, 0.3045], ["Si", 0.375, 0.875, 0.3045], ["Si", 0.625, 0.125, 0.3045], ["Si", 0.875, 0.375, 0.3045], ["Si", 0.625, 0.625, 0.3045], ["Si", 0.875, 0.875, 0.3045], ["Si", 0.0, 0.0, 0.261], ["Si", 0.25, 0.25, 0.261], ["Si", 0.0, 0.5, 0.261], ["Si", 0.25, 0.75, 0.261], ["Si", 0.5, 0.0, 0.261], ["Si", 0.75, 0.25, 0.261], ["Si", 0.5, 0.5, 0.261], ["Si", 0.75, 0.75, 0.261], ["Si", 0.125, 0.375, 0.2175], ["Si", 0.375, 0.125, 0.2175], ["Si", 0.125, 0.875, 0.2175], ["Si", 0.375, 0.625, 0.2175], ["Si", 0.625, 0.375, 0.2175], ["Si", 0.875, 0.125, 0.2175], ["Si", 0.625, 0.875, 0.2175], ["Si", 0.875, 0.625, 0.2175], ["Si", 0.0, 0.25, 0.174], ["Si", 0.25, 0.0, 0.174], ["Si", 0.0, 0.75, 0.174], ["Si", 0.25, 0.5, 0.174], ["Si", 0.5, 0.25, 0.174], ["Si", 0.75, 0.0, 0.174], ["Si", 0.5, 0.75, 0.174], ["Si", 0.75, 0.5, 0.174], ["Si", 0.125, 0.125, 0.1305], ["Si", 0.375, 0.375, 0.1305], ["Si", 0.125, 0.625, 0.1305], ["Si", 0.375, 0.875, 0.1305], ["Si", 0.625, 0.125, 0.1305], ["Si", 0.875, 0.375, 0.1305], ["Si", 0.625, 0.625, 0.1305], ["Si", 0.875, 0.875, 0.1305], ["Si", 0.0008, 0.9987, 0.0861], ["Si", 0.2462, 0.2569, 0.088], ["Si", 0.0003, 0.5011, 0.0849], ["Si", 0.2515, 0.7492, 0.086], ["Si", 0.5037, 0.9979, 0.0857], ["Si", 0.7535, 0.2476, 0.0854], ["Si", 0.5052, 0.4959, 0.088], ["Si", 0.7496, 0.7524, 0.0848], ["Si", 0.1275, 0.3796, 0.0403], ["Si", 0.3786, 0.135, 0.0482], ["Si", 0.1271, 0.8737, 0.0418], ["Si", 0.3849, 0.624, 0.0454], ["Si", 0.6297, 0.3745, 0.0426], ["Si", 0.8818, 0.1266, 0.0407], ["Si", 0.6295, 0.881, 0.0379], ["Si", 0.8769, 0.6263, 0.0407], ["Si", 0.0285, 0.2304, 0.9964], ["Si", 0.24, 0.0291, 0.0065], ["Si", 0.9824, 0.7698, 0.9963], ["Si", 0.2826, 0.4842, 0.0005], ["Si", 0.4819, 0.2694, 0.0007], ["Si", 0.7806, 0.987, 0.9937], ["Si", 0.5248, 0.725, 0.9989], ["Si", 0.7336, 0.5165, 0.9978], ["O", 0.4124, 0.5939, 0.8753], ["O", 0.9616, 0.9547, 0.6865], ["O", 0.6756, 0.0683, 0.7091], ["O", 0.8685, 0.3195, 0.4723], ["O", 0.4346, 0.417, 0.5745], ["O", 0.4201, 0.5773, 0.6439], ["Ga", 0.5087, 0.7635, 0.6654], ["Ga", 0.6188, 0.1068, 0.5113], ["Ga", 0.6847, 0.297, 0.8396], ["O", 0.4589, 0.757, 0.9533], ["O", 0.0248, 0.2464, 0.6465], ["O", 0.3533, 0.8615, 0.6737], ["O", 0.7441, 0.5157, 0.6218], ["Ga", 0.8678, 0.8731, 0.8325], ["O", 0.2936, 0.3044, 0.6499], ["O", 0.0245, 0.721, 0.9496], ["O", 0.5441, 0.2189, 0.5492], ["Ga", 0.7603, 0.0647, 0.8902], ["O", 0.532, 0.2118, 0.9564], ["Ga", 0.8058, 0.6295, 0.7416], ["O", 0.1212, 0.8658, 0.7505], ["O", 0.5264, 0.3358, 0.8643], ["Ga", 0.7539, 0.2025, 0.7375], ["O", 0.0585, 0.2912, 0.5453], ["O", 0.4114, 0.9144, 0.8557], ["Ga", 0.2733, 0.1813, 0.8368], ["O", 0.2832, 0.7258, 0.7942], ["O", 0.2692, 0.4237, 0.8183], ["Hf", 0.1605, 0.1437, 0.526], ["O", 0.4156, 0.1246, 0.7074], ["Hf", 0.3326, 0.9192, 0.6113], ["O", 0.9181, 0.1735, 0.7403], ["O", 0.191, 0.6366, 0.7075], ["O", 0.1371, 0.1275, 0.9886], ["O", 0.0628, 0.8482, 0.8372], ["O", 0.7489, 0.0412, 0.9473], ["Ga", 0.3654, 0.3749, 0.7705], ["O", 0.9031, 0.0352, 0.8567], ["Ga", 0.0363, 0.6068, 0.6798], ["O", 0.3315, 0.9785, 0.9694], ["O", 0.2493, 0.7554, 0.5837], ["O", 0.9593, 0.4529, 0.692], ["Ga", 0.841, 0.5721, 0.8404], ["O", 0.2235, 0.3786, 0.7316], ["Ga", 0.5323, 0.5001, 0.8518], ["O", 0.8492, 0.9235, 0.7721], ["Hf", 0.4313, 0.2477, 0.5988], ["O", 0.7541, 0.3108, 0.6901], ["O", 0.4502, 0.694, 0.7185], ["O", 0.2563, 0.9842, 0.5503], ["Ga", 0.0611, 0.0772, 0.8649], ["O", 0.9024, 0.6014, 0.5454], ["O", 0.9974, 0.0517, 0.5392], ["O", 0.2709, 0.2402, 0.4861], ["O", 0.9428, 0.9304, 0.4659], ["O", 0.7305, 0.4516, 0.5312], ["Hf", 0.7294, 0.6158, 0.5684], ["O", 0.4533, 0.4128, 0.7194], ["O", 0.032, 0.4974, 0.487], ["Ga", 0.2973, 0.5951, 0.8296], ["Ga", 0.8652, 0.1143, 0.5699], ["O", 0.2475, 0.7727, 0.9023], ["Ga", 0.5651, 0.9551, 0.8397], ["O", 0.7871, 0.2469, 0.8837], ["O", 0.6755, 0.264, 0.7832], ["O", 0.7876, 0.7857, 0.5899], ["Ga", 0.689, 0.9014, 0.7424], ["O", 0.8948, 0.0052, 0.6157], ["O", 0.3802, 0.3746, 0.988], ["Hf", 0.1499, 0.3602, 0.6002], ["Hf", 0.0677, 0.7318, 0.8881], ["O", 0.1962, 0.0364, 0.6414], ["Ga", 0.5531, 0.1156, 0.6712], ["Ga", 0.4975, 0.2046, 0.9007], ["Hf", 0.0843, 0.4083, 0.8386], ["O", 0.6293, 0.6211, 0.9869], ["O", 0.6973, 0.4855, 0.8451], ["O", 0.1343, 0.9893, 0.9059], ["Ga", 0.027, 0.0724, 0.6464], ["O", 0.8246, 0.267, 0.5859], ["O", 0.4685, 0.4499, 0.473], ["Hf", 0.064, 0.6378, 0.5764], ["O", 0.7796, 0.4581, 0.9534], ["Ga", 0.2097, 0.8864, 0.8069], ["Hf", 0.919, 0.4104, 0.5252], ["Hf", 0.3012, 0.4876, 0.6837], ["Hf", 0.3892, 0.611, 0.5824], ["Ga", 0.6057, 0.3972, 0.6918], ["O", 0.885, 0.7208, 0.8638], ["O", 0.1543, 0.4966, 0.647], ["O", 0.6783, 0.7364, 0.766], ["O", 0.0413, 0.7967, 0.5404], ["Hf", 0.5575, 0.4001, 0.5236], ["O", 0.6241, 0.6195, 0.4509], ["O", 0.3809, 0.2108, 0.7918], ["O", 0.1457, 0.6393, 0.4334], ["O", 0.9797, 0.2765, 0.9504], ["O", 0.8951, 0.5787, 0.7859], ["O", 0.2521, 0.5517, 0.9554], ["Hf", 0.8516, 0.8284, 0.6479], ["O", 0.4746, 0.7883, 0.6074], ["O", 0.0203, 0.3571, 0.7847], ["Ga", 0.867, 0.3595, 0.9188], ["O", 0.5501, 0.5993, 0.5496], ["O", 0.6483, 0.2424, 0.4772], ["Hf", 0.2826, 0.7879, 0.7292], ["O", 0.3345, 0.9377, 0.7657], ["O", 0.1412, 0.5853, 0.858], ["O", 0.2661, 0.7317, 0.4918], ["O", 0.7533, 0.0281, 0.5355], ["O", 0.4696, 0.5262, 0.7954], ["O", 0.0083, 0.7143, 0.6314], ["O", 0.8935, 0.7022, 0.6986], ["O", 0.2147, 0.5213, 0.5694], ["O", 0.985, 0.4573, 0.5958], ["Hf", 0.8821, 0.8838, 0.5213], ["O", 0.3462, 0.1392, 0.8879], ["Hf", 0.0046, 0.0027, 0.7442], ["Ga", 0.4354, 0.068, 0.7627], ["O", 0.1164, 0.1068, 0.4558], ["O", 0.3639, 0.8711, 0.4414], ["Ga", 0.3502, 0.6568, 0.9267], ["O", 0.2599, 0.2165, 0.576], ["O", 0.5775, 0.9856, 0.7803], ["O", 0.6703, 0.8334, 0.6808], ["O", 0.5175, 0.0035, 0.4853], ["O", 0.4579, 0.0628, 0.6233], ["O", 0.1654, 0.0564, 0.8158], ["Ga", 0.5558, 0.6168, 0.7549], ["Ga", 0.2059, 0.835, 0.5295], ["O", 0.5511, 0.278, 0.6499], ["O", 0.8802, 0.8764, 0.9872], ["O", 0.1254, 0.2436, 0.8629], ["O", 0.1357, 0.1397, 0.7186], ["Ga", 0.2646, 0.1533, 0.6805], ["O", 0.7144, 0.9038, 0.859], ["O", 0.6693, 0.5348, 0.7205], ["Hf", 0.3081, 0.9517, 0.9083], ["Hf", 0.8583, 0.3763, 0.6369], ["Hf", 0.046, 0.3137, 0.7254], ["O", 0.9351, 0.4568, 0.874], ["O", 0.7657, 0.7683, 0.492], ["O", 0.6026, 0.1088, 0.8672]]}, "structure_after_r2scan": {"lattice_angstrom": [[10.88, 0.0, 0.0], [0.0, 10.88, 0.0], [0.0, 0.0, 31.264]], "sites_fractional": [["Si", 0.0184, 0.0109, 0.4266], ["Si", 0.226, 0.2153, 0.4378], ["Si", 0.0377, 0.5347, 0.436], ["Si", 0.2546, 0.7486, 0.4367], ["Si", 0.4692, 0.9641, 0.4348], ["Si", 0.7506, 0.2648, 0.4407], ["Si", 0.5222, 0.5189, 0.4302], ["Si", 0.7245, 0.7245, 0.4373], ["Si", 0.1248, 0.3703, 0.396], ["Si", 0.3768, 0.1227, 0.3938], ["Si", 0.1342, 0.8733, 0.3881], ["Si", 0.3752, 0.6244, 0.3911], ["Si", 0.6342, 0.3778, 0.3903], ["Si", 0.8643, 0.1274, 0.3941], ["Si", 0.6238, 0.8702, 0.3931], ["Si", 0.8772, 0.626, 0.3948], ["Si", 0.9964, 0.2512, 0.3501], ["Si", 0.2544, 0.0034, 0.3469], ["Si", 0.9984, 0.7508, 0.3485], ["Si", 0.2496, 0.495, 0.3495], ["Si", 0.5011, 0.2505, 0.3496], ["Si", 0.7475, 0.9977, 0.3493], ["Si", 0.4999, 0.7487, 0.3478], ["Si", 0.7565, 0.5041, 0.3479], ["Si", 0.125, 0.125, 0.3045], ["Si", 0.375, 0.375, 0.3045], ["Si", 0.125, 0.625, 0.3045], ["Si", 0.375, 0.875, 0.3045], ["Si", 0.625, 0.125, 0.3045], ["Si", 0.875, 0.375, 0.3045], ["Si", 0.625, 0.625, 0.3045], ["Si", 0.875, 0.875, 0.3045], ["Si", 0.0, 0.0, 0.261], ["Si", 0.25, 0.25, 0.261], ["Si", 0.0, 0.5, 0.261], ["Si", 0.25, 0.75, 0.261], ["Si", 0.5, 0.0, 0.261], ["Si", 0.75, 0.25, 0.261], ["Si", 0.5, 0.5, 0.261], ["Si", 0.75, 0.75, 0.261], ["Si", 0.125, 0.375, 0.2175], ["Si", 0.375, 0.125, 0.2175], ["Si", 0.125, 0.875, 0.2175], ["Si", 0.375, 0.625, 0.2175], ["Si", 0.625, 0.375, 0.2175], ["Si", 0.875, 0.125, 0.2175], ["Si", 0.625, 0.875, 0.2175], ["Si", 0.875, 0.625, 0.2175], ["Si", 0.0, 0.25, 0.174], ["Si", 0.25, 0.0, 0.174], ["Si", 0.0, 0.75, 0.174], ["Si", 0.25, 0.5, 0.174], ["Si", 0.5, 0.25, 0.174], ["Si", 0.75, 0.0, 0.174], ["Si", 0.5, 0.75, 0.174], ["Si", 0.75, 0.5, 0.174], ["Si", 0.125, 0.125, 0.1305], ["Si", 0.375, 0.375, 0.1305], ["Si", 0.125, 0.625, 0.1305], ["Si", 0.375, 0.875, 0.1305], ["Si", 0.625, 0.125, 0.1305], ["Si", 0.875, 0.375, 0.1305], ["Si", 0.625, 0.625, 0.1305], ["Si", 0.875, 0.875, 0.1305], ["Si", 0.999, 0.9994, 0.0866], ["Si", 0.2447, 0.2571, 0.0884], ["Si", 0.9978, 0.5016, 0.0851], ["Si", 0.2493, 0.7502, 0.0864], ["Si", 0.5013, 0.9989, 0.0861], ["Si", 0.7516, 0.2489, 0.0857], ["Si", 0.502, 0.4977, 0.0881], ["Si", 0.7466, 0.7529, 0.0851], ["Si", 0.1219, 0.3762, 0.0407], ["Si", 0.3736, 0.1329, 0.0483], ["Si", 0.1226, 0.873, 0.0423], ["Si", 0.3778, 0.623, 0.0452], ["Si", 0.6243, 0.3735, 0.043], ["Si", 0.8763, 0.1242, 0.0413], ["Si", 0.6223, 0.8787, 0.0382], ["Si", 0.8705, 0.6247, 0.0411], ["Si", 0.023, 0.2255, 0.9975], ["Si", 0.2329, 0.0284, 0.0072], ["Si", 0.975, 0.7703, 0.9986], ["Si", 0.2764, 0.4789, 0.0018], ["Si", 0.4761, 0.268, 0.0021], ["Si", 0.7733, 0.9832, 0.9959], ["Si", 0.5158, 0.7244, 0.999], ["Si", 0.7229, 0.518, 0.999], ["O", 0.398, 0.5876, 0.8758], ["O", 0.9322, 0.9571, 0.6888], ["O", 0.6538, 0.0638, 0.7124], ["O", 0.8579, 0.3256, 0.4703], ["O", 0.4117, 0.3994, 0.5701], ["O", 0.3964, 0.5418, 0.6411], ["Ga", 0.4972, 0.7705, 0.6689], ["Ga", 0.6086, 0.0953, 0.5113], ["Ga", 0.6687, 0.2925, 0.8439], ["O", 0.446, 0.7563, 0.9531], ["O", 0.0081, 0.2239, 0.6436], ["O", 0.3378, 0.8589, 0.6764], ["O", 0.7051, 0.4735, 0.6322], ["Ga", 0.8543, 0.8654, 0.8348], ["O", 0.2712, 0.2917, 0.6512], ["O", 0.0203, 0.7203, 0.952], ["O", 0.5262, 0.2016, 0.5489], ["Ga", 0.7471, 0.0599, 0.8932], ["O", 0.5251, 0.2087, 0.9576], ["Ga", 0.7857, 0.6225, 0.7463], ["O", 0.104, 0.8637, 0.7476], ["O", 0.5064, 0.3274, 0.8661], ["Ga", 0.7303, 0.1967, 0.7421], ["O", 0.0412, 0.2879, 0.5438], ["O", 0.4065, 0.8992, 0.8589], ["Ga", 0.2592, 0.1724, 0.8393], ["O", 0.261, 0.7174, 0.795], ["O", 0.2526, 0.4225, 0.8212], ["Hf", 0.148, 0.1394, 0.5259], ["O", 0.3943, 0.1155, 0.7087], ["Hf", 0.3149, 0.909, 0.6132], ["O", 0.8973, 0.1702, 0.7469], ["O", 0.1749, 0.6258, 0.7085], ["O", 0.1314, 0.1241, 0.9862], ["O", 0.0372, 0.8385, 0.8326], ["O", 0.7353, 0.0377, 0.9498], ["Ga", 0.354, 0.3713, 0.7731], ["O", 0.8916, 0.0274, 0.861], ["Ga", 0.0189, 0.5889, 0.683], ["O", 0.3218, 0.9746, 0.9696], ["O", 0.2329, 0.7425, 0.5841], ["O", 0.9462, 0.4314, 0.6969], ["Ga", 0.826, 0.5673, 0.8464], ["O", 0.2095, 0.3695, 0.7355], ["Ga", 0.5146, 0.4913, 0.8525], ["O", 0.8293, 0.9158, 0.7742], ["Hf", 0.4127, 0.2355, 0.5986], ["O", 0.7317, 0.297, 0.6938], ["O", 0.431, 0.6794, 0.7167], ["O", 0.2375, 0.9749, 0.5519], ["Ga", 0.0494, 0.0683, 0.8695], ["O", 0.8776, 0.5954, 0.5506], ["O", 0.9826, 0.0498, 0.5378], ["O", 0.2645, 0.2366, 0.4879], ["O", 0.9597, 0.9244, 0.4639], ["O", 0.7196, 0.4238, 0.5384], ["Hf", 0.7089, 0.5811, 0.5795], ["O", 0.4407, 0.4064, 0.7189], ["O", 0.014, 0.5102, 0.4873], ["Ga", 0.273, 0.5945, 0.8339], ["Ga", 0.848, 0.0897, 0.5721], ["O", 0.241, 0.7574, 0.9015], ["Ga", 0.554, 0.9502, 0.8421], ["O", 0.7724, 0.2407, 0.8869], ["O", 0.6556, 0.2573, 0.7882], ["O", 0.7427, 0.7449, 0.6055], ["Ga", 0.6687, 0.8963, 0.7462], ["O", 0.8908, 0.9658, 0.6122], ["O", 0.376, 0.3728, 0.9877], ["Hf", 0.1254, 0.3471, 0.6024], ["Hf", 0.0558, 0.7455, 0.8913], ["O", 0.1786, 0.0212, 0.6443], ["Ga", 0.5336, 0.1119, 0.6732], ["Ga", 0.4802, 0.1962, 0.9033], ["Hf", 0.0742, 0.4029, 0.8475], ["O", 0.6198, 0.6217, 0.9855], ["O", 0.6805, 0.479, 0.8487], ["O", 0.1185, 0.951, 0.9034], ["Ga", 0.0093, 0.0508, 0.6451], ["O", 0.7927, 0.2233, 0.5982], ["O", 0.4697, 0.4459, 0.4724], ["Hf", 0.0437, 0.629, 0.5793], ["O", 0.7656, 0.4583, 0.9541], ["Ga", 0.1844, 0.8795, 0.805], ["Hf", 0.9078, 0.4108, 0.5235], ["Hf", 0.2839, 0.4736, 0.6856], ["Hf", 0.3703, 0.593, 0.5829], ["Ga", 0.5947, 0.4022, 0.6853], ["O", 0.8719, 0.7168, 0.8689], ["O", 0.1316, 0.4833, 0.649], ["O", 0.6543, 0.7281, 0.7679], ["O", 0.0265, 0.7836, 0.5412], ["Hf", 0.5463, 0.383, 0.5235], ["O", 0.623, 0.618, 0.4493], ["O", 0.3624, 0.2047, 0.7936], ["O", 0.1376, 0.6419, 0.4328], ["O", 0.9709, 0.2702, 0.9512], ["O", 0.873, 0.5746, 0.791], ["O", 0.2411, 0.5415, 0.9559], ["Hf", 0.8331, 0.8116, 0.6534], ["O", 0.4521, 0.7707, 0.6115], ["O", 0.0098, 0.3543, 0.7934], ["Ga", 0.8511, 0.3516, 0.923], ["O", 0.5397, 0.5795, 0.5541], ["O", 0.6435, 0.2327, 0.4779], ["Hf", 0.2656, 0.778, 0.7301], ["O", 0.3179, 0.9278, 0.7675], ["O", 0.1191, 0.5859, 0.8616], ["O", 0.2597, 0.7335, 0.4906], ["O", 0.7427, 0.0116, 0.5338], ["O", 0.4563, 0.5135, 0.7955], ["O", 0.991, 0.7009, 0.6348], ["O", 0.8785, 0.686, 0.7024], ["O", 0.1898, 0.5089, 0.5709], ["O", 0.9549, 0.4382, 0.5986], ["Hf", 0.882, 0.8812, 0.5157], ["O", 0.3319, 0.1228, 0.8894], ["Hf", 0.9813, 0.9982, 0.7464], ["Ga", 0.4158, 0.0612, 0.7644], ["O", 0.1143, 0.1076, 0.4538], ["O", 0.3582, 0.8682, 0.4383], ["Ga", 0.3419, 0.6459, 0.9288], ["O", 0.2378, 0.2067, 0.5776], ["O", 0.5578, 0.9809, 0.783], ["O", 0.6555, 0.8298, 0.686], ["O", 0.5103, 0.9938, 0.4836], ["O", 0.4389, 0.0512, 0.6236], ["O", 0.1504, 0.0487, 0.8189], ["Ga", 0.5369, 0.6044, 0.7543], ["Ga", 0.1919, 0.8239, 0.5306], ["O", 0.5297, 0.2706, 0.649], ["O", 0.8754, 0.8766, 0.9861], ["O", 0.1151, 0.2321, 0.8682], ["O", 0.1148, 0.1347, 0.7223], ["Ga", 0.2418, 0.1438, 0.6831], ["O", 0.7028, 0.8988, 0.8604], ["O", 0.6557, 0.5279, 0.7216], ["Hf", 0.3022, 0.9331, 0.91], ["Hf", 0.8427, 0.3426, 0.6419], ["Hf", 0.0306, 0.3066, 0.7351], ["O", 0.9182, 0.4487, 0.8779], ["O", 0.7689, 0.7745, 0.4844], ["O", 0.5883, 0.1018, 0.8704]]}, "definitions": "The barrier for holes is the channel's valence edge less the insulator's, and that for electrons is the insulator's conduction edge less the channel's. By our own rule, the glass's valence edge passes over one filled level for every 20 anions, which in oxides usually puts it 0.2 to 0.7 eV under the highest, and with nitrogen can put it further. Its conduction edge passes over up to as many empty levels that are spread over fewer than ten atoms.", "notes_on_the_results": {"why_null": "Most of this design's stacks have no gap, so charge can cross their interfaces and pin the line-up. The mean barriers are left null, as are those of each stack with no gap."}, "run_times": ["r²SCAN and HSE06 on the channel's crystal in our DFT code (8 atoms): 26 s on 16 vCPUs (Intel Xeon).", "melt, quench and vibrations of the glass with PET-MAD, 6 runs (108 atoms): 5,828 to 6,264 s each on 4 vCPUs (AMD EPYC).", "r²SCAN relaxation of the glass in our DFT code, 6 runs (108 atoms): 236 to 1,474 s each on 16 vCPUs (AMD EPYC, Intel Xeon).", "levels of the glass in our DFT code, once with HSE06 and twice with dielectric-dependent PBE0, 6 runs (108 atoms): 441 to 980 s each on 16 vCPUs (AMD EPYC, Intel Xeon).", "melt and quench of the insulator on the channel with PET-MAD, 10 runs (231 atoms): 1,062 to 1,667 s each on 16 vCPUs (AMD EPYC).", "r²SCAN relaxation of the stack in our DFT code, 10 runs (231 atoms): 153 to 307 s each on 16 vCPUs (AMD EPYC, Intel Xeon)."]}